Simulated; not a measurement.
{"formula": "Ba4Nb2WO12", "space_group": "R3m", "property": "dielectric response", "method": {"name": "r²SCAN perturbation theory, at 0 K", "program": "dft", "known_error": "In our tests against measurements, in r²SCAN, electronic permittivities under 5, in transition metals' compounds, were typically 10% off (4 crystals), and static ones over 40 were from 6 to 130% too high, the largest worst (8, mostly measured at room temperature)."}, "notes": ["The indices and the reflectance, at normal incidence, hold well below the gap and above the vibrations, and the polarisability is by Clausius and Mossotti's relation. A single permittivity is a mean over directions, and the single index and the reflectance follow from the mean electronic permittivity. The principal indices are listed lowest first, and the birefringence is their spread.", "Tensors have x along a and y in the plane of a and b, and a Born tensor is that of the atom at its site's listed position, with a row for each direction of the field. An element's sites are numbered in the structure's order.", "The listed frequencies are harmonic, at Γ and transverse, with each degenerate set given once. Stability away from Γ wasn't calculated.", "The static permittivity is for a cell that keeps its shape, so it leaves out any part from a piezoelectric strain.", "The values leave out spin–orbit coupling.", "The remaining notes are on the crystal's structure and ground state.", "In a wide-gap oxide of Ti, V, Nb, Ta, Mo or W, the gap in r²SCAN is typically 0 to 15% below the measured edge of absorption, by our tests."], "structure": {"cell": {"a": 5.785, "c": 28.143}, "sites": [["Ba", "3a", 0, 0, 0], ["Ba", "3a", 0, 0, 0.1532], ["Ba", "3a", 0, 0, 0.4232], ["Ba", "3a", 0, 0, 0.5792], ["Nb", "3a", 0, 0, 0.2898], ["Nb", "3a", 0, 0, 0.7127], ["W", "3a", 0, 0, 0.8678], ["O", "9b", 0.1631, 0.8369, 0.3277], ["O", "9b", 0.1637, 0.8363, 0.7428], ["O", "9b", 0.1645, 0.8355, 0.9141], ["O", "9b", 0.1753, 0.8247, 0.503]], "relaxed_in": "r²SCAN", "starting_structure": "a calculated one from the Materials Project"}, "values": {"static_permittivity": 139, "electronic_permittivity": 4.6, "ionic_permittivity": 134, "refractive_index": 2.15, "principal_refractive_indices": [2.059, 2.187, 2.187], "birefringence": 0.128, "reflectance_below_the_gap": 0.133, "electronic_polarisability_Å3_per_formula_unit": 35.4, "static_permittivity_tensor": [[197, 0, 0], [0, 197, 0], [0, 0, 22.4]], "electronic_permittivity_tensor": [[4.78, 0, 0], [0, 4.78, 0], [0, 0, 4.24]], "born_charges_e": [{"site": "Ba1", "mean": 2.71, "tensor": [[2.91, 0, 0], [0, 2.91, 0], [0, 0, 2.32]]}, {"site": "Ba2", "mean": 3.1, "tensor": [[2.89, 0, 0], [0, 2.89, 0], [0, 0, 3.52]]}, {"site": "Ba3", "mean": 3.09, "tensor": [[2.94, 0, 0], [0, 2.94, 0], [0, 0, 3.39]]}, {"site": "Ba4", "mean": 2.68, "tensor": [[3.05, 0, 0], [0, 3.05, 0], [0, 0, 1.95]]}, {"site": "Nb1", "mean": 7.32, "tensor": [[7.93, 0, 0], [0, 7.93, 0], [0, 0, 6.09]]}, {"site": "Nb2", "mean": 5.83, "tensor": [[6.36, 0, 0], [0, 6.36, 0], [0, 0, 4.79]]}, {"site": "W", "mean": 6.93, "tensor": [[7.49, 0, 0], [0, 7.49, 0], [0, 0, 5.81]]}, {"site": "O1", "mean": -2.82, "tensor": [[-3.56, 0.99, -1.36], [0.99, -2.42, 0.79], [-1.14, 0.66, -2.48]]}, {"site": "O2", "mean": -2.43, "tensor": [[-2.97, 0.72, -0.64], [0.72, -2.14, 0.37], [-0.71, 0.41, -2.16]]}, {"site": "O3", "mean": -2.97, "tensor": [[-3.84, 1.14, -1.61], [1.14, -2.52, 0.93], [-1.27, 0.73, -2.56]]}, {"site": "O4", "mean": -2.34, "tensor": [[-2.88, 0.72, -0.67], [0.72, -2.05, 0.39], [-0.96, 0.55, -2.08]]}], "infrared_active_frequencies_cm-1": [61, 88, 91, 100, 100, 114, 116, 123, 134, 142, 157, 177, 178, 235, 258, 280, 302, 320, 321, 386, 416, 422, 424, 437, 500, 528, 567, 681, 719, 766, 846, 872], "permittivity_that_each_adds": [108, 2.78, 2.17, 11.1, 1.49, 0.13, 0.08, 0.17, 0.36, 1.25, 0.3, 0.08, 2.24, 0.65, 0.02, 0.16, 0.26, 1.49, 0.09, 0.02, 0.01, 0.02, 0.0, 0.0, 0.22, 0.4, 0.51, 0.16, 0.25, 0.0, 0.01, 0.01], "other_optical_frequencies_cm-1": [90, 151, 227, 283], "highest_polar_longitudinal_frequency_cm-1": 877}, "ground_state": {"method": "r²SCAN", "program": "dft", "energy_above_hull_meV_per_atom": 0, "magnetic_order": "none"}, "notes_on_the_results": {"notes": ["Of the 134 that the ions add to the mean permittivity, 108 comes from the vibration at 61 cm⁻¹ (kinetic energy 68% O and 27% Ba) and 11.1 from that at 100 cm⁻¹ (71% Ba and 21% O). The polar vibrations' mean frequency, weighted by what each adds and taken over inverse squares, is 66 cm⁻¹.", "The lowest optical vibration's kinetic energy is 68% O and 27% Ba, and the highest one's 98% O."]}, "run_times": {"this_property": ["r²SCAN DFPT Γ-point phonons, permittivity and Born charges with their ground state (19 atoms, 32 k-points, further k-points of its own for the field's response): 35 s on 16 vCPUs (AMD EPYC).", "r²SCAN DFPT Γ-point phonons with their ground state (19 atoms, 196 k-points): 1.9 min on 16 vCPUs (AMD EPYC).", "Together these used 40 vCPU-minutes."]}}